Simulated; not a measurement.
{"formula": "Mn6Co5Ga", "space_group": "Cmmm", "property": "magnetic ground state among collinear orders", "method": {"name": "r²SCAN", "program": "dft", "known_error": "On metals of V to Ni other than oxides and halides in our tests, it told rightly whether a magnet has a net moment or is an antiferromagnet in 82 of 96, made strong magnets' net moments 14% too large on average, and gave moments to 13 of 22 that have no magnetic order. Its competing phases and elements may have used one too. Put on one zero, their energies agreed within 0.13 meV per atom in nine of ten, but about one magnetic run in fifty ended in another state."}, "notes": ["The moments are spins alone, and a site's is that within a sphere whose radius is about 0.4 of its atom's shortest bond.", "A label such as Mn1 counts that element's sites, in the structure's order.", "The polarisation is averaged over about 0.1 eV.", "Moments that are too large can reverse the polarisation's sign, as they do in iron.", "r²SCAN puts the magnetic metals Cr, Fe and Co too low in energy beside many of their compounds, so one that has been made can seem unstable, most of all where that element is among its competing phases.", "In our tests r²SCAN made most magnetic metals' net moments too large, a few by over half. A weak moment can be several times too large, and even a large one may not be real.", "r²SCAN's large moments on Mn made several metals' volumes over 5% too large in our tests."], "caution": "Some of these results are doubtful; see the notes after them.", "structure": {"cell": {"a": 4.099, "b": 12.304, "c": 5.844}, "sites": [["Mn", "4k", 0, 0, 0.2326], ["Mn", "8n", 0, 0.3274, 0.2436], ["Co", "2b", 0.5, 0, 0], ["Co", "4i", 0, 0.1653, 0], ["Co", "4j", 0, 0.1639, 0.5], ["Ga", "2c", 0.5, 0, 0.5]], "relaxed_in": "r²SCAN", "starting_structure": "a calculated one from the Alexandria database"}, "values": {"magnetic_order": "ferromagnetic", "kind_of_order_is_decided_in_this_method": true, "net_moment_μB_per_formula_unit": 27.15, "magnetisation_T": 2.15, "site_moments_μB": {"Mn1": 3.26, "Mn2": 3.3, "Co1": 1.65, "Co2": 1.57, "Co3": 1.61, "Ga": -0.16}, "spin_polarisation_at_fermi_level_percent": 48, "list_of_orders": [{"order": "parallel spins", "energy_meV_per_magnetic_atom": 0}, {"order": "spins opposed in none of the Co2–Mn1 pairs at 2.45 Å, all of the Co2–Mn2 pairs at 2.45 Å, none of the Co1–Mn1 pairs at 2.46 Å and all of the Co3–Mn2 pairs at 2.51 Å", "energy_meV_per_magnetic_atom": 91}, {"order": "spins opposed in none of the Co2–Mn1 pairs at 2.45 Å, none of the Co2–Mn2 pairs at 2.45 Å, half of the Co1–Mn1 pairs at 2.46 Å and none of the Co3–Mn2 pairs at 2.51 Å", "energy_meV_per_magnetic_atom": 96}, {"order": "spins opposed in all of the Co2–Mn1 pairs at 2.45 Å, none of the Co2–Mn2 pairs at 2.45 Å, none of the Co1–Mn1 pairs at 2.46 Å and none of the Co3–Mn2 pairs at 2.51 Å", "energy_meV_per_magnetic_atom": 136}]}, "ground_state": {"method": "r²SCAN", "program": "dft", "energy_above_hull_meV_per_atom": 26}, "notes_on_the_results": {"notes": ["By their coarse meshes of k-points, the list's energies can be several meV off.", "This is the lowest state found from 36 collinear starts. The list's distances and energies, per Mn or Co atom, are from rougher runs with fewer k-points, on the structure relaxed from parallel spins. With the two compared states relaxed and with the full k-points, the best other state lies 71 meV per Mn or Co atom higher. The list leaves out further states, from +134 up."]}}